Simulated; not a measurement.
{"material": "amorphous Ta₆₁La₂₅Si₁₄ oxide", "family": "optical oxide films and glasses", "design": {"base": "Ta", "second": "Si", "second_percent": 14, "third": "La", "third_percent": 25, "fourth": null, "fourth_percent": 0}, "nominal_atomic_percent": {"La": 7.86, "O": 68.55, "Si": 4.4, "Ta": 19.18}, "method": "One cell of this glass, which learned potentials quenched from the melt and DFT then relaxed. One cell's values scatter about the glass's. Springs kept the hot anions from pairing. So fast a quench leaves more disorder than a real glass has, and the composition may really crystallise or unmix. VASP then calculated the cells in r²SCAN+rVV10 at one k-point, without spin. A cell counts as relaxed if no force is over 0.15 eV/Å. A learned potential proposes how the ions follow a strain or a field, and directions in which it slides are pinned. That can leave one cell's modulus a fifth too high. The moduli are Voigt's averages, an upper bound. Neighbours are counted within 1.32 times the cation's usual distance to its three nearest anions, and their means are over the cations. The mean bond length averages each kind of bond's median. The formation energy is from the elements' crystals and molecules, whose runs had their own cutoff and k-meshes, with no correction. The electrons' responses are plain r²SCAN's. The spectrum is of independent electrons on a finer mesh, with the empty bands raised by HSE06's shift. Tauc's line is fitted where α is 30,000 to 200,000 per cm, and no gap is given where it ends well below the cells' lowest transitions. The index is at 633 nm, from ε∞ in a finite field, with that spectrum's dispersion.", "check_against_measurements": {"summary": "Against measurements on dense films and bulk glasses of oxides and oxynitrides, this method's mean error, and its root-mean-square error in a change, were: density 1% low and 5% (45 cases); Young's modulus 18% low and 21% (29 cases); index 1% high and 3% (34 cases); dielectric constant κ 3% low and 37% (76 cases); Tauc gap 13% low and 23% (31 cases, and 1 with no value). Over amorphous materials of all sorts, they were 1% high and 2% for 50 bond lengths, and 1% high and 13% for 53 coordination numbers. No formation energy or thermal conductivity was compared.", "properties": {"density": {"bar": "met", "least_change_taken_as_resolved": "12%"}, "Young's modulus": {"bar": "missed, with an error in a change of 21% (23% among films), against a bar of 11% and 64% for predicting no change", "least_change_taken_as_resolved": "26%"}, "refractive index": {"bar": "missed, with an error in a change of 4.1% among films, against a bar of 3.5% and 19% for predicting no change", "least_change_taken_as_resolved": "7%"}, "dielectric constant κ": {"bar": "missed, with an error in a change of 37% (45% among films), against a bar of 15% and 90% for predicting no change", "least_change_taken_as_resolved": "57%"}, "Tauc gap": {"bar": "missed, with an error in a change of 23%, against a bar of 9% and 39% for predicting no change", "least_change_taken_as_resolved": "26%"}, "mean bond length": {"bar": "missed, with an error in a change of 2.7% among films, against a bar of 2% and 22% for predicting no change", "least_change_taken_as_resolved": "4%"}, "mean coordination number": {"bar": "missed, with an error in a change of 13% (15% among films), against a bar of 10% and 69% for predicting no change", "least_change_taken_as_resolved": "17%"}}}, "atoms_in_the_cell": {"La": 8, "O": 70, "Si": 4, "Ta": 20}, "density_g_per_cm3": 6.674, "youngs_modulus_gpa": 65.541, "mean_coordination": 5.688, "mean_bond_length_angstrom": 2.086, "formation_energy_ev_per_atom": -3.192, "bulk_modulus_gpa": 39.918, "shear_modulus_gpa": 26.722, "failures": [], "structure_from_the_learned_potential": {"cubic_cell_side_angstrom": 11.433, "positions_angstrom": {"La": [[8.008, 6.96, 1.935], [4.586, 4.174, 8.573], [8.443, 6.868, 5.571], [9.112, 2.388, 0.92], [6.701, 1.224, 4.71], [9.989, 10.331, 4.62], [11.329, 8.734, 8.139], [2.647, 5.109, 1.306]], "O": [[2.895, 10.095, 4.872], [10.729, 9.235, 10.488], [5.027, 9.7, 7.746], [8.543, 4.71, 0.409], [4.418, 1.469, 1.025], [10.243, 6.629, 1.595], [6.364, 4.905, 1.904], [10.082, 7.735, 4.109], [6.746, 2.923, 8.025], [1.192, 0.923, 1.548], [6.571, 2.686, 0.064], [4.366, 8.739, 10.145], [9.187, 6.723, 10.419], [3.872, 5.893, 2.981], [6.427, 7.677, 6.663], [7.005, 8.155, 9.304], [2.335, 8.458, 6.845], [4.187, 7.067, 5.381], [7.251, 0.117, 6.997], [9.242, 7.537, 7.786], [8.841, 11.001, 9.234], [3.332, 10.708, 2.077], [8.335, 9.258, 5.972], [2.042, 1.673, 10.572], [0.366, 6.591, 7.558], [1.854, 8.212, 9.482], [4.196, 0.911, 4.23], [1.378, 8.06, 4.312], [8.819, 2.167, 10.027], [7.494, 3.617, 5.509], [4.007, 0.156, 10.407], [11.272, 3.82, 6.736], [0.356, 10.694, 3.3], [3.862, 1.953, 8.082], [6.795, 5.267, 9.697], [7.943, 9.147, 0.239], [2.5, 10.532, 8.438], [6.285, 6.381, 4.027], [5.153, 3.472, 4.35], [10.783, 1.112, 5.389], [8.974, 2.387, 7.292], [3.032, 7.476, 0.705], [7.743, 0.36, 0.508], [10.499, 0.358, 0.134], [0.734, 6.442, 11.319], [0.565, 8.632, 1.624], [1.697, 10.271, 0.129], [0.968, 5.712, 2.911], [11.036, 3.863, 0.863], [2.834, 3.035, 2.517], [8.542, 5.298, 3.649], [1.052, 1.305, 7.889], [9.692, 10.126, 1.69], [4.227, 7.019, 8.036], [7.492, 2.712, 2.945], [6.145, 7.0, 0.358], [2.055, 2.592, 5.354], [2.2, 4.483, 8.555], [0.366, 9.776, 6.057], [5.764, 10.287, 5.123], [4.551, 4.543, 11.071], [8.37, 5.129, 7.513], [4.685, 8.46, 3.256], [8.379, 0.178, 3.395], [5.785, 10.273, 0.453], [10.795, 4.739, 9.667], [7.584, 8.907, 3.054], [5.508, 5.184, 6.78], [6.329, 0.841, 9.543], [5.94, 11.207, 2.811]], "Si": [[4.722, 6.905, 3.847], [5.083, 6.714, 6.682], [7.89, 3.623, 7.083], [1.748, 9.116, 5.481]], "Ta": [[6.364, 4.551, 0.028], [2.706, 0.897, 8.978], [0.501, 2.113, 6.319], [9.359, 10.373, 10.947], [3.515, 2.612, 4.109], [0.18, 10.676, 1.503], [1.599, 8.167, 11.376], [2.775, 0.547, 0.611], [6.059, 8.586, 10.894], [6.955, 4.331, 3.679], [3.469, 8.818, 8.39], [7.565, 10.472, 2.097], [0.151, 7.308, 3.031], [6.622, 9.783, 6.64], [4.286, 10.278, 3.578], [8.002, 1.333, 8.658], [0.472, 4.909, 8.192], [5.802, 0.745, 11.32], [10.422, 5.384, 0.093], [8.125, 6.603, 8.974]]}}, "structure_relaxed_by_dft": {"cubic_cell_side_angstrom": 11.405, "positions_angstrom": {"La": [[8.016, 6.929, 1.932], [4.586, 4.191, 8.561], [8.42, 6.891, 5.573], [9.103, 2.365, 0.964], [6.659, 1.224, 4.67], [9.937, 10.311, 4.563], [11.29, 8.791, 8.142], [2.593, 5.02, 1.286]], "O": [[2.852, 10.111, 4.855], [10.715, 9.222, 10.517], [5.035, 9.727, 7.793], [8.539, 4.682, 0.404], [4.424, 1.468, 1.025], [10.242, 6.593, 1.577], [6.378, 4.892, 1.913], [10.054, 7.711, 4.081], [6.771, 2.926, 8.029], [1.179, 0.882, 1.531], [6.564, 2.661, 0.072], [4.3, 8.718, 10.171], [9.143, 6.74, 10.444], [3.835, 5.794, 2.98], [6.377, 7.711, 6.607], [6.95, 8.136, 9.284], [2.365, 8.478, 6.819], [4.124, 6.989, 5.372], [7.259, 0.168, 6.937], [9.217, 7.566, 7.81], [8.85, 10.943, 9.174], [3.323, 10.667, 2.059], [8.326, 9.263, 5.974], [2.032, 1.697, 10.556], [0.348, 6.671, 7.427], [1.843, 8.155, 9.44], [4.162, 0.903, 4.211], [1.391, 8.018, 4.301], [8.834, 2.133, 10.037], [7.505, 3.59, 5.513], [4.008, 0.178, 10.374], [11.239, 3.893, 6.654], [0.371, 10.596, 3.267], [3.841, 1.983, 8.061], [6.787, 5.248, 9.682], [7.907, 9.103, 0.26], [2.456, 10.522, 8.447], [6.233, 6.344, 4.023], [5.143, 3.436, 4.37], [10.701, 1.111, 5.34], [9.026, 2.418, 7.317], [3.1, 7.36, 0.717], [7.74, 0.329, 0.488], [10.461, 0.339, 0.157], [0.769, 6.411, 11.304], [0.622, 8.563, 1.603], [1.735, 10.217, 0.11], [0.941, 5.644, 2.936], [11.043, 3.829, 0.807], [2.81, 2.958, 2.485], [8.52, 5.306, 3.687], [1.006, 1.353, 7.877], [9.659, 10.062, 1.694], [4.232, 7.027, 8.027], [7.481, 2.722, 2.942], [6.136, 6.947, 0.358], [2.009, 2.558, 5.348], [2.21, 4.566, 8.46], [0.338, 9.741, 6.032], [5.709, 10.265, 5.134], [4.533, 4.508, 11.054], [8.382, 5.143, 7.499], [4.618, 8.406, 3.26], [8.34, 0.189, 3.35], [5.765, 10.24, 0.473], [10.786, 4.83, 9.581], [7.552, 8.866, 3.079], [5.55, 5.193, 6.777], [6.341, 0.828, 9.5], [5.908, 11.151, 2.803]], "Si": [[4.66, 6.845, 3.834], [5.064, 6.708, 6.659], [7.911, 3.627, 7.083], [1.731, 9.1, 5.457]], "Ta": [[6.356, 4.539, 0.046], [2.66, 0.934, 8.941], [0.423, 2.136, 6.289], [9.31, 10.344, 10.927], [3.476, 2.605, 4.107], [0.192, 10.6, 1.465], [1.688, 8.109, 11.354], [2.785, 0.541, 0.607], [6.014, 8.549, 10.882], [6.924, 4.334, 3.713], [3.455, 8.814, 8.385], [7.523, 10.411, 2.079], [0.164, 7.264, 3.024], [6.601, 9.792, 6.649], [4.261, 10.241, 3.58], [8.022, 1.329, 8.637], [0.48, 4.992, 8.083], [5.802, 0.745, 11.28], [10.411, 5.365, 0.057], [8.105, 6.596, 8.974]]}}, "run_times": ["melt and quench on the learned potential PET-MAD-S 1.6 (with VASP's single points, to correct its pressure), 6 runs (98 to 102 atoms): 7,527 to 11,047 s each on 4 vCPUs (AMD EPYC).", "r²SCAN+rVV10 relaxation in VASP, 6 runs (98 to 102 atoms): 656 to 4,308 s each on 16 vCPUs (AMD EPYC, Intel Xeon).", "r²SCAN response to a field in VASP, 4 runs (98 to 102 atoms): 2,960 to 3,871 s each on 16 vCPUs (AMD EPYC, Intel Xeon).", "r²SCAN+rVV10 force constants in VASP, 4 runs (98 to 102 atoms): 723 to 1,623 s each on 16 vCPUs (AMD EPYC, Intel Xeon).", "r²SCAN+rVV10 elastic constants in VASP, 6 runs (98 to 102 atoms): 1,771 to 2,412 s each on 16 vCPUs (AMD EPYC, Intel Xeon).", "HSE06 levels in VASP, 4 runs (98 to 102 atoms): 397 to 504 s each on 16 vCPUs (AMD EPYC, Intel Xeon).", "r²SCAN optical spectrum in VASP, 4 runs (98 to 102 atoms): 1,257 to 1,743 s each on 16 vCPUs (AMD EPYC, Intel Xeon)."]}